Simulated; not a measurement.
{"formula": "La6ScMg5", "space_group": "Cmmm", "property": "orbital make-up of the electronic states", "method": {"name": "r²SCAN, with Löwdin's projections of the states", "program": "our DFT code", "known_error": "In our tests on 61 crystals, our DFT code and VASP agreed within 0.05 eV on a centre and 1 point on a share nine times in ten, but another choice of orbitals often changes a share by 10 to 60% of itself, and typically moves a centre by 0.1 eV, or by 0.3 for an early metal's d and 0.7 for a metal's p."}, "notes": ["Our DFT code projects the states on free atoms' orbitals, made orthogonal by Löwdin's method, and our own script averages over energy, so counts and shares are approximate.", "A shell's centre is the mean energy of the middle 80% of its filled states, over all its element's atoms, and its marks are the means around their 10% and 90% points. Its count includes its share of the bonds, so a formally empty shell has one too.", "Energies are from the Fermi level, and states are counted down to −12 eV, or −17 for La 5d and Sc 3d. A shell may have gaps between its marks, so its centre is a mean and needn't be a level. Weight in a distant band can pull a mark far out, and the centre too.", "Densities of states are of both spins, and are converged to about 5%, except beside narrow peaks and in dips. Those at the Fermi level are averaged over about 0.1 eV, so beside a steep edge they take in its tail.", "The rest of the states lies in shells that aren't named, such as most elements' outer s, or in no orbital, as between the atoms. Most metals' empty p shells aren't projected on, so their neighbours' counts and shares take in part of that weight.", "The d shells of La and Sc are wide enough to take in part of the neighbours' states, so their weight in the filled states and at the Fermi level can be too high.", "The f shell of La is empty in the free atom, so its count is mixed in from other states, and its weight in the filled states and at the Fermi level depends much on the projection."], "structure": {"cell": {"a": 5.631, "b": 16.918, "c": 7.933}, "sites": [["La", "4k", 0, 0, 0.2558], ["La", "8n", 0, 0.3332, 0.249], ["Sc", "2b", 0.5, 0, 0], ["Mg", "2c", 0.5, 0, 0.5], ["Mg", "4i", 0, 0.1619, 0], ["Mg", "4j", 0, 0.1678, 0.5]], "relaxed_in": "r²SCAN", "starting_structure": "a calculated one from the Alexandria database"}, "values": {"filled_shells": {"La 5d": {"electrons_per_atom": 2.7, "centre_eV": -1.1, "lower_mark_eV": -2.7, "upper_mark_eV": -0.2}, "La 4f": {"electrons_per_atom": 0.1, "centre_eV": -0.63, "lower_mark_eV": -1.7, "upper_mark_eV": -0.1}, "Sc 3d": {"electrons_per_atom": 1.6, "centre_eV": -0.86, "lower_mark_eV": -2.0, "upper_mark_eV": -0.3}}, "states_at_the_fermi_level_per_eV_per_atom": 1.03, "mean_states_per_eV_per_atom_in_ranges_from_the_fermi_level": {"−1.5 to 0 eV": 1.0, "−0.3 to 0 eV": 0.91, "0 to 0.3 eV": 1.24, "0 to 1.5 eV": 1.22}, "shares_at_the_fermi_level_percent": {"La 5d": 71, "Sc 3d": 7, "La 4f": 6, "the rest": 16}, "states_at_the_fermi_level_per_eV_per_atom_of_its_element": {"La 5d": 1.47, "La 4f": 0.12, "Sc 3d": 0.88}}, "ground_state": {"method": "r²SCAN", "program": "our DFT code", "energy_above_hull_meV_per_atom": 28, "magnetic_order": "none"}, "notes_on_the_results": {"notes": ["Within 1.5 eV of the Fermi level the density of states, per eV and atom and averaged over about 0.1 eV, is highest (1.97) at the upper end of that range. Within 1.5 eV of the Fermi level it is lowest (0.34) at +0.75 eV."]}, "run_times": {"this_property": ["Our DFT code, r²SCAN single point with density of states (12 atoms, 245 k-points, 1,296-point k-mesh for the density of states): 51 s on 16 vCPUs (AMD EPYC)."]}}